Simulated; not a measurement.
{"formula": "Mo2Te3Se", "space_group": "P3m1", "property": "orbital make-up of the electronic states", "method": {"name": "r²SCAN+rVV10, with Löwdin's projections of the states", "program": "our DFT code", "known_error": "In our tests on 61 crystals, our DFT code and VASP agreed within 0.05 eV on a centre and 1 point on a share nine times in ten, but another choice of orbitals often changes a share by 10 to 60% of itself, and typically moves a centre by 0.1 eV, or by 0.3 for an early metal's d and 0.7 for a metal's p."}, "notes": ["Our DFT code projects the states on free atoms' orbitals, made orthogonal by Löwdin's method, and our own script averages over energy, so counts and shares are approximate.", "A shell's centre is the mean energy of the middle 80% of its filled states, over all its element's atoms, and its marks are the means around their 10% and 90% points. Its count includes its share of the bonds, so a formally empty shell has one too.", "Energies are from the valence-band top, and states are counted down to −17 eV. A shell may have gaps between its marks, so its centre is a mean and needn't be a level. Weight in a distant band can pull a mark far out, and the centre too.", "The shares of the highest filled and the lowest empty state are means over any states that are degenerate with them. Those within 0.3 eV can differ, since a flatter band nearby can outweigh that state.", "The rest of the states lies in shells that aren't named, such as most elements' outer s, or in no orbital, as between the atoms. Most metals' empty p shells aren't projected on, so their neighbours' counts and shares take in part of that weight.", "These states are calculated without spin–orbit coupling, which would split Se 4p and Te 5p.", "The remaining notes are on the crystal's structure and ground state.", "Without spin–orbit coupling, a narrow gap in r²SCAN+rVV10 of a compound of Sb, Te, Hg or Tl can be too wide as well as too narrow."], "caution": "The crystal's structure or ground state is in some doubt; see the notes after the results.", "values": {"filled_shells": {"Mo 4d": {"electrons_per_atom": 5.4, "centre_eV": -2.58, "lower_mark_eV": -6.5, "upper_mark_eV": -0.7}, "Te 5s": {"electrons_per_atom": 1.8, "centre_eV": -11.5, "lower_mark_eV": -12.7, "upper_mark_eV": -6.8}, "Te 5p": {"electrons_per_atom": 4.1, "centre_eV": -3.29, "lower_mark_eV": -5.6, "upper_mark_eV": -1.1}, "Se 4p": {"electrons_per_atom": 4.2, "centre_eV": -3.53, "lower_mark_eV": -5.4, "upper_mark_eV": -1.4}}, "shares_within_0.3_eV_of_the_valence_band_top_percent": {"Mo 4d": 61, "Se 4p": 18, "Te 5p": 15, "Te 5s": 2, "the rest": 3}, "shares_within_0.3_eV_of_the_conduction_band_bottom_percent": {"Mo 4d": 72, "Te 5p": 16, "Se 4p": 6, "Te 5s": 2, "the rest": 5}, "shares_of_the_highest_filled_state_percent": {"Mo 4d": 57, "Se 4p": 26, "Te 5p": 11, "Te 5s": 3, "the rest": 3}, "shares_of_the_lowest_empty_state_percent": {"Mo 4d": 83, "Te 5p": 7, "Se 4p": 4, "the rest": 7}}, "structure": {"cell": {"a": 3.481, "c": 13.903}, "sites": [["Mo", "1a", 0, 0, 0], ["Mo", "1b", "1/3", "2/3", 0.4844], ["Te", "1a", 0, 0, 0.3535], ["Te", "1a", 0, 0, 0.6149], ["Te", "1b", "1/3", "2/3", 0.8683], ["Se", "1b", "1/3", "2/3", 0.114]], "relaxed_in": "r²SCAN+rVV10", "starting_structure": "a calculated one from the Materials Project"}, "ground_state": {"method": "r²SCAN+rVV10", "program": "our DFT code", "energy_above_hull_meV_per_atom": 21, "magnetic_order": "none"}, "notes_on_the_results": {"notes": ["The remaining notes are on the crystal's structure and ground state.", "Learned potentials relaxed some other structures of this formula and put them higher, and DFT didn't calculate them, so one may still be lower."]}, "run_times": {"this_property": ["Our DFT code, r²SCAN+rVV10 single point with density of states (6 atoms, 300 k-points, 1,296-point k-mesh for the density of states): 16 s on 16 vCPUs (AMD EPYC)."]}}